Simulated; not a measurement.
{"formula": "TaRu3Si2", "space_group": "P4/mmm", "property": "plasma frequency and Fermi velocity", "method": {"name": "r²SCAN", "program": "The DFT code and BoltzTraP2 26.3.1", "known_error": "In our tests on 28 metals, its plasma frequencies missed the measured ones by 13% in the median and were mostly too high, most of all in the magnets Fe and FeSn, at 1.7 and 2.6 times the measured."}, "notes": ["BoltzTraP2 interpolated the bands from 1524 irreducible k-points. The sums over the Fermi surface are at 300 K, without spin–orbit coupling. The plasma frequency is Drude's, unscreened. All electrons are taken to have one mean free path λ, which isn't calculated. Correlations that make electrons heavier are left out."], "values": {"plasma_frequency_eV": 5.55, "rms_fermi_velocity_1e5_m_per_s": 5.28, "resistivity_times_mean_free_path_1e-16_ohm_m2": 9.81, "lowest_plasma_frequency_eV": 2.88, "highest_plasma_frequency_eV": 6.48, "resistivity_times_mean_free_path_along_best_axis_1e-16_ohm_m2": 7.12, "resistivity_times_mean_free_path_along_worst_axis_1e-16_ohm_m2": 40.1}, "structure": {"cell": {"a": 2.918, "c": 9.458}, "sites": [["Ta", "1a", 0, 0, 0], ["Ru", "1d", 0.5, 0.5, 0.5], ["Ru", "2h", 0.5, 0.5, 0.1968], ["Si", "2g", 0, 0, 0.3418]], "relaxed_in": "r²SCAN", "starting_structure": "a calculated one from the Alexandria database"}, "ground_state": {"method": "r²SCAN", "program": "dft", "energy_above_hull_meV_per_atom": 36, "magnetic_order": "none"}, "notes_on_the_results": {"notes": ["The plasma frequency is 6.48 eV in the ab plane and 2.88 along c, with a root mean square of 5.55. On their own k-mesh, these sums have 0.57 states per eV and atom at the Fermi level.", "The resistivity times λ is 7.12 × 10⁻¹⁶ Ω m² in the ab plane and 40.1 along c, with a harmonic mean of 9.81."]}, "run_times": {"this_property": ["r²SCAN single point with band energies, 5 runs (6 atoms, 588 k-points): from 10 s (bands at 98 k-points) to 15 s (bands at 320 k-points) on 4 vCPUs (AMD EPYC), summing to 68 s.", "r²SCAN single point with band energies, 2 runs (6 atoms, 588 k-points): 7 s (bands at 576 k-points) and 14 s (bands at 1,524 k-points) on 16 vCPUs (AMD EPYC).", "BoltzTraP2, band interpolation and Boltzmann transport, 4 runs (6 atoms): from 12 s (6 bands, 98 irreducible k-points) to 23 s (7 bands, 1,524 irreducible k-points) on 4 vCPUs (AMD EPYC), summing to 67 s.", "Together these used 15 vCPU-minutes."]}}